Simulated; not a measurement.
{"series": "recombinative desorption, as the reaction changes (crystal: Si; face: (001)-2×1 with rebonded SB steps; cover of the other sites: H; site: two neighbouring rebonded atoms at a step's foot)", "what_changes": "the reaction", "about": "These values are gathered from the members' own records, and the series may have further members that aren't given here. A pair of members is compared in the methods that have both. The methods disagree on it if two put it in opposite orders, each by more than any stated margin, and it's otherwise too close to tell if one is within that margin. Signs are counted likewise. A percentage is null where the mean size is within the margin. Agreement between methods doesn't show that they're right.", "quantities": [{"quantity": "the barrier from the lowest earlier minimum on the surface to the saddle, in eV", "methods_and_checks": [{"for": ["Br* + H* → HBr(g), at two neighbouring rebonded atoms at a step's foot (Si–Br and Si–H)", "Cl* + H* → HCl(g), at two neighbouring rebonded atoms at a step's foot (Si–Cl and Si–H)", "H* + H* → H₂(g), at two neighbouring rebonded atoms at a step's foot (Si–H and Si–H)"], "about": "Plane-wave PAW DFT on slabs in the DFT code, with no zero-point terms. A learned potential proposed the structures, r²SCAN+rVV10 converged them, and any other method is a single point on those. This sort of step missed our check against measurements. Against 6 measured barriers to the desorption of H₂ from Si, Ge and diamond, and of HCl and HBr from Ge, with zero-point terms added and the lowest of our mechanisms for each, r²SCAN+rVV10 was off by 0.33 eV on average (15% of their mean size), and too high in 4. On the same structures the error was 0.34 eV (15%) in HSE06-D3(BJ), 0.43 eV (19%) in rev-vdW-DF2, 0.49 eV (21%) in RPBE. Of 8 differences over 0.3 eV between those cases, r²SCAN+rVV10 had the right sign in 8, and was off by 0.63 eV (39%) on average. Most of the references rest on desorption peaks with an assumed prefactor, and are uncertain by about 15%. The largest misses, on diamond, are each for one mechanism. RPBE has no dispersion term, so can put a state that dispersion binds, as it does a large adsorbed molecule, far too high. The methods' agreement is therefore also counted without it."}, {"for": ["CH₃* + H* → CH₄(g), at two neighbouring rebonded atoms at a step's foot (Si–CH₃ and Si–H)"], "about": "Plane-wave PAW DFT on slabs in the DFT code, with no zero-point terms. A learned potential proposed the structures, r²SCAN+rVV10 converged them, and any other method is a single point on those. This sort of step missed our check against measurements. Against 6 measured barriers to the desorption of H₂ from Si, Ge and diamond, and of HCl and HBr from Ge, with zero-point terms added and the lowest of our mechanisms for each, r²SCAN+rVV10 was off by 0.33 eV on average (15% of their mean size), and too high in 4. On the same structures the error was 0.34 eV (15%) in HSE06-D3(BJ), 0.43 eV (19%) in rev-vdW-DF2, 0.49 eV (21%) in RPBE. Of 8 differences over 0.3 eV between those cases, r²SCAN+rVV10 had the right sign in 8, and was off by 0.63 eV (39%) on average. Most of the references rest on desorption peaks with an assumed prefactor, and are uncertain by about 15%. The largest misses, on diamond, are each for one mechanism. RPBE has no dispersion term, so can put a state that dispersion binds, as it does a large adsorbed molecule, far too high. The methods' agreement is therefore also counted without it. A value “on a cluster” is a hybrid's on the slab, corrected to the named method on a cluster that is cut from it, and so isn't independent of that hybrid's."}], "members": [{"member": "Br* + H* → HBr(g), at two neighbouring rebonded atoms at a step's foot (Si–Br and Si–H)", "note": "The path rises with no saddle."}, {"member": "CH₃* + H* → CH₄(g), at two neighbouring rebonded atoms at a step's foot (Si–CH₃ and Si–H)", "note": "Its own record lists a doubt.", "r²SCAN+rVV10": 3.08, "CCSD(T) on a cluster": 3.37, "HSE06-D3(BJ)": 3.07, "rev-vdW-DF2": 2.86, "RPBE": 2.9, "ωB97M-V on a cluster": 3.37}, {"member": "Cl* + H* → HCl(g), at two neighbouring rebonded atoms at a step's foot (Si–Cl and Si–H)", "note": "No path was found."}, {"member": "H* + H* → H₂(g), at two neighbouring rebonded atoms at a step's foot (Si–H and Si–H)", "r²SCAN+rVV10": 2.35, "HSE06-D3(BJ)": 2.31, "rev-vdW-DF2": 2.1, "RPBE": 2.14, "ωB97M-V": 2.82}], "agreement": {"margin": 0.03, "all methods but CCSD(T) on a cluster and RPBE and ωB97M-V on a cluster": {"on_each_member's_sign": {"agree": 2, "disagree": 0}, "on_each_pair's_order": {"agree": 1, "disagree": 0}}, "all methods": {"on_each_member's_sign": {"agree": 2, "disagree": 0}, "on_each_pair's_order": {"agree": 1, "disagree": 0}}, "HSE06-D3(BJ) against r²SCAN+rVV10": {"on_each_member's_sign": {"agree": 2, "disagree": 0}, "on_each_pair's_order": {"agree": 1, "disagree": 0}, "mean_difference": -0.025, "mean_absolute_difference_as_percent_of_the_mean_size": 0.9, "mean_absolute_difference_in_changes_between_members_as_percent_of_their_mean_size": 4.1}, "rev-vdW-DF2 against r²SCAN+rVV10": {"on_each_member's_sign": {"agree": 2, "disagree": 0}, "on_each_pair's_order": {"agree": 1, "disagree": 0}, "mean_difference": -0.235, "mean_absolute_difference_as_percent_of_the_mean_size": 8.7, "mean_absolute_difference_in_changes_between_members_as_percent_of_their_mean_size": 4.1}, "RPBE against r²SCAN+rVV10": {"on_each_member's_sign": {"agree": 2, "disagree": 0}, "on_each_pair's_order": {"agree": 1, "disagree": 0}, "mean_difference": -0.195, "mean_absolute_difference_as_percent_of_the_mean_size": 7.2, "mean_absolute_difference_in_changes_between_members_as_percent_of_their_mean_size": 4.1}}}, {"quantity": "the largest rise on the whole way from the reactants to the products, any desorption included, in eV", "methods_and_checks": [{"for": ["Br* + H* → HBr(g), at two neighbouring rebonded atoms at a step's foot (Si–Br and Si–H)", "Cl* + H* → HCl(g), at two neighbouring rebonded atoms at a step's foot (Si–Cl and Si–H)", "H* + H* → H₂(g), at two neighbouring rebonded atoms at a step's foot (Si–H and Si–H)"], "about": "Plane-wave PAW DFT on slabs in the DFT code, with no zero-point terms. A learned potential proposed the structures, r²SCAN+rVV10 converged them, and any other method is a single point on those. This sort of step missed our check against measurements. Against 6 measured barriers to the desorption of H₂ from Si, Ge and diamond, and of HCl and HBr from Ge, with zero-point terms added and the lowest of our mechanisms for each, r²SCAN+rVV10 was off by 0.33 eV on average (15% of their mean size), and too high in 4. On the same structures the error was 0.34 eV (15%) in HSE06-D3(BJ), 0.43 eV (19%) in rev-vdW-DF2, 0.49 eV (21%) in RPBE. Of 8 differences over 0.3 eV between those cases, r²SCAN+rVV10 had the right sign in 8, and was off by 0.63 eV (39%) on average. Most of the references rest on desorption peaks with an assumed prefactor, and are uncertain by about 15%. The largest misses, on diamond, are each for one mechanism. RPBE has no dispersion term, so can put a state that dispersion binds, as it does a large adsorbed molecule, far too high. The methods' agreement is therefore also counted without it."}, {"for": ["CH₃* + H* → CH₄(g), at two neighbouring rebonded atoms at a step's foot (Si–CH₃ and Si–H)"], "about": "Plane-wave PAW DFT on slabs in the DFT code, with no zero-point terms. A learned potential proposed the structures, r²SCAN+rVV10 converged them, and any other method is a single point on those. This sort of step missed our check against measurements. Against 6 measured barriers to the desorption of H₂ from Si, Ge and diamond, and of HCl and HBr from Ge, with zero-point terms added and the lowest of our mechanisms for each, r²SCAN+rVV10 was off by 0.33 eV on average (15% of their mean size), and too high in 4. On the same structures the error was 0.34 eV (15%) in HSE06-D3(BJ), 0.43 eV (19%) in rev-vdW-DF2, 0.49 eV (21%) in RPBE. Of 8 differences over 0.3 eV between those cases, r²SCAN+rVV10 had the right sign in 8, and was off by 0.63 eV (39%) on average. Most of the references rest on desorption peaks with an assumed prefactor, and are uncertain by about 15%. The largest misses, on diamond, are each for one mechanism. RPBE has no dispersion term, so can put a state that dispersion binds, as it does a large adsorbed molecule, far too high. The methods' agreement is therefore also counted without it. A value “on a cluster” is a hybrid's on the slab, corrected to the named method on a cluster that is cut from it, and so isn't independent of that hybrid's."}], "members": [{"member": "Br* + H* → HBr(g), at two neighbouring rebonded atoms at a step's foot (Si–Br and Si–H)", "note": "No saddle was found.", "r²SCAN+rVV10": 3.25, "HSE06-D3(BJ)": 3.28, "rev-vdW-DF2": 3.18, "RPBE": 2.82}, {"member": "CH₃* + H* → CH₄(g), at two neighbouring rebonded atoms at a step's foot (Si–CH₃ and Si–H)", "note": "Its own record lists a doubt.", "r²SCAN+rVV10": 3.08, "CCSD(T) on a cluster": 3.37, "HSE06-D3(BJ)": 3.07, "rev-vdW-DF2": 2.86, "RPBE": 2.9, "ωB97M-V on a cluster": 3.37}, {"member": "Cl* + H* → HCl(g), at two neighbouring rebonded atoms at a step's foot (Si–Cl and Si–H)", "note": "No path was found."}, {"member": "H* + H* → H₂(g), at two neighbouring rebonded atoms at a step's foot (Si–H and Si–H)", "r²SCAN+rVV10": 2.35, "HSE06-D3(BJ)": 2.35, "rev-vdW-DF2": 2.26, "RPBE": 2.14, "ωB97M-V": 2.82}], "agreement": {"margin": 0.03, "all methods but RPBE and CCSD(T) on a cluster and ωB97M-V on a cluster": {"on_each_member's_sign": {"agree": 3, "disagree": 0}, "on_each_pair's_order": {"agree": 3, "disagree": 0}}, "all methods": {"on_each_member's_sign": {"agree": 3, "disagree": 0}, "on_each_pair's_order": {"agree": 2, "disagree": 1}}, "HSE06-D3(BJ) against r²SCAN+rVV10": {"on_each_member's_sign": {"agree": 3, "disagree": 0}, "on_each_pair's_order": {"agree": 3, "disagree": 0}, "mean_difference": 0.00667, "mean_absolute_difference_as_percent_of_the_mean_size": 0.5, "mean_absolute_difference_in_changes_between_members_as_percent_of_their_mean_size": 4.4}, "rev-vdW-DF2 against r²SCAN+rVV10": {"on_each_member's_sign": {"agree": 3, "disagree": 0}, "on_each_pair's_order": {"agree": 3, "disagree": 0}, "mean_difference": -0.127, "mean_absolute_difference_as_percent_of_the_mean_size": 4.4, "mean_absolute_difference_in_changes_between_members_as_percent_of_their_mean_size": 16.7}, "RPBE against r²SCAN+rVV10": {"on_each_member's_sign": {"agree": 3, "disagree": 0}, "on_each_pair's_order": {"agree": 2, "disagree": 1}, "mean_difference": -0.273, "mean_absolute_difference_as_percent_of_the_mean_size": 9.4, "mean_absolute_difference_in_changes_between_members_as_percent_of_their_mean_size": 27.8}}}, {"quantity": "the reaction energy, in eV", "methods_and_checks": [{"for": ["Br* + H* → HBr(g), at two neighbouring rebonded atoms at a step's foot (Si–Br and Si–H)", "Cl* + H* → HCl(g), at two neighbouring rebonded atoms at a step's foot (Si–Cl and Si–H)", "H* + H* → H₂(g), at two neighbouring rebonded atoms at a step's foot (Si–H and Si–H)"], "about": "Plane-wave PAW DFT on slabs in the DFT code, with no zero-point terms. A learned potential proposed the structures, r²SCAN+rVV10 converged them, and any other method is a single point on those. This sort of step missed our check against measurements. Against 6 measured barriers to the desorption of H₂ from Si, Ge and diamond, and of HCl and HBr from Ge, with zero-point terms added and the lowest of our mechanisms for each, r²SCAN+rVV10 was off by 0.33 eV on average (15% of their mean size), and too high in 4. On the same structures the error was 0.34 eV (15%) in HSE06-D3(BJ), 0.43 eV (19%) in rev-vdW-DF2, 0.49 eV (21%) in RPBE. Of 8 differences over 0.3 eV between those cases, r²SCAN+rVV10 had the right sign in 8, and was off by 0.63 eV (39%) on average. Most of the references rest on desorption peaks with an assumed prefactor, and are uncertain by about 15%. The largest misses, on diamond, are each for one mechanism. RPBE has no dispersion term, so can put a state that dispersion binds, as it does a large adsorbed molecule, far too high. The methods' agreement is therefore also counted without it."}, {"for": ["CH₃* + H* → CH₄(g), at two neighbouring rebonded atoms at a step's foot (Si–CH₃ and Si–H)"], "about": "Plane-wave PAW DFT on slabs in the DFT code, with no zero-point terms. A learned potential proposed the structures, r²SCAN+rVV10 converged them, and any other method is a single point on those. This sort of step missed our check against measurements. Against 6 measured barriers to the desorption of H₂ from Si, Ge and diamond, and of HCl and HBr from Ge, with zero-point terms added and the lowest of our mechanisms for each, r²SCAN+rVV10 was off by 0.33 eV on average (15% of their mean size), and too high in 4. On the same structures the error was 0.34 eV (15%) in HSE06-D3(BJ), 0.43 eV (19%) in rev-vdW-DF2, 0.49 eV (21%) in RPBE. Of 8 differences over 0.3 eV between those cases, r²SCAN+rVV10 had the right sign in 8, and was off by 0.63 eV (39%) on average. Most of the references rest on desorption peaks with an assumed prefactor, and are uncertain by about 15%. The largest misses, on diamond, are each for one mechanism. RPBE has no dispersion term, so can put a state that dispersion binds, as it does a large adsorbed molecule, far too high. The methods' agreement is therefore also counted without it. A value “on a cluster” is a hybrid's on the slab, corrected to the named method on a cluster that is cut from it, and so isn't independent of that hybrid's."}], "members": [{"member": "Br* + H* → HBr(g), at two neighbouring rebonded atoms at a step's foot (Si–Br and Si–H)", "r²SCAN+rVV10": 3.25, "HSE06-D3(BJ)": 3.28, "rev-vdW-DF2": 3.18, "RPBE": 2.82}, {"member": "CH₃* + H* → CH₄(g), at two neighbouring rebonded atoms at a step's foot (Si–CH₃ and Si–H)", "note": "Its own record lists a doubt.", "r²SCAN+rVV10": 2.1, "HSE06-D3(BJ)": 2.12, "rev-vdW-DF2": 2.07, "RPBE": 1.72}, {"member": "Cl* + H* → HCl(g), at two neighbouring rebonded atoms at a step's foot (Si–Cl and Si–H)", "r²SCAN+rVV10": 3.18, "HSE06-D3(BJ)": 3.17, "rev-vdW-DF2": 3.11, "RPBE": 2.77, "ωB97M-V": 3.53}, {"member": "H* + H* → H₂(g), at two neighbouring rebonded atoms at a step's foot (Si–H and Si–H)", "r²SCAN+rVV10": 2.33, "HSE06-D3(BJ)": 2.35, "rev-vdW-DF2": 2.26, "RPBE": 2.11, "ωB97M-V": 2.73}], "agreement": {"margin": 0.03, "all methods but RPBE": {"on_each_member's_sign": {"agree": 4, "disagree": 0}, "on_each_pair's_order": {"agree": 6, "disagree": 0}}, "all methods": {"on_each_member's_sign": {"agree": 4, "disagree": 0}, "on_each_pair's_order": {"agree": 6, "disagree": 0}}, "HSE06-D3(BJ) against r²SCAN+rVV10": {"on_each_member's_sign": {"agree": 4, "disagree": 0}, "on_each_pair's_order": {"agree": 6, "disagree": 0}, "mean_difference": 0.015, "mean_absolute_difference_as_percent_of_the_mean_size": 0.7, "mean_absolute_difference_in_changes_between_members_as_percent_of_their_mean_size": 2.8}, "rev-vdW-DF2 against r²SCAN+rVV10": {"on_each_member's_sign": {"agree": 4, "disagree": 0}, "on_each_pair's_order": {"agree": 6, "disagree": 0}, "mean_difference": -0.06, "mean_absolute_difference_as_percent_of_the_mean_size": 2.2, "mean_absolute_difference_in_changes_between_members_as_percent_of_their_mean_size": 2.8}, "ωB97M-V against r²SCAN+rVV10": {"on_each_member's_sign": {"agree": 2, "disagree": 0}, "on_each_pair's_order": {"agree": 1, "disagree": 0}, "mean_difference": 0.375, "mean_absolute_difference_as_percent_of_the_mean_size": 13.6, "mean_absolute_difference_in_changes_between_members_as_percent_of_their_mean_size": 5.9}, "RPBE against r²SCAN+rVV10": {"on_each_member's_sign": {"agree": 4, "disagree": 0}, "on_each_pair's_order": {"agree": 6, "disagree": 0}, "mean_difference": -0.36, "mean_absolute_difference_as_percent_of_the_mean_size": 13.3, "mean_absolute_difference_in_changes_between_members_as_percent_of_their_mean_size": 15.3}}}]}